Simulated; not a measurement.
{"formula": "CdAlCrO4", "space_group": "P4_122", "property": "electric field gradients and quadrupole couplings", "method": {"name": "r²SCAN+U (U = 1 eV on Cr)", "program": "dft", "known_error": "In our tests on 74 crystals, none a known magnet or with a U, 83 quadrupole couplings lay typically 10% from the measured ones, but small ones can be far off, and in four salts with nearly degenerate d orbitals Fe's Mössbauer splittings were mostly 1.6 to 3 times too large."}, "notes": ["The gradients are for atoms at rest. Vzz is the tensor's principal value of largest size. A coupling is the size of eQVzz/h, for the isotope's tabulated quadrupole moment Q (Stone, IAEA, INDC(NDS)-0833, 2021). A site's number counts its element's sites in the structure's order.", "The gradients are those of the magnetic state, whose order, uneven filling of the orbitals or slight distortion can give a site a gradient or an asymmetry that the structure's symmetry forbids. Where it makes a site's atoms differ, the largest is given. An NQR line leaves out the hyperfine field of that order, which would split it.", "The remaining notes are on the crystal's structure and ground state.", "In our tests on oxides, the gap in r²SCAN with a U missed measured ones by 0.5 eV on average, and was about as often too wide as too narrow.", "r²SCAN+U can choose the wrong magnetic order, or give one to a crystal that really has none."], "values": {"sites": {"Cd": {"Vzz_1e21_V_per_m2": 0.66, "asymmetry": 0.61}, "Al": {"Vzz_1e21_V_per_m2": -1.25, "asymmetry": 0.09, "Vzz_axis": "at 48° to its shortest bond (to O)", "isotope": "27Al", "quadrupole_coupling_size_MHz": 4.42, "highest_NQR_line_MHz": 1.33}, "Cr": {"Vzz_1e21_V_per_m2": -2.66, "asymmetry": 0.05, "isotope": "53Cr", "quadrupole_coupling_size_MHz": 9.65, "highest_NQR_line_MHz": 4.83}, "O1": {"Vzz_1e21_V_per_m2": 1.02, "asymmetry": 0.63, "isotope": "17O", "quadrupole_coupling_size_MHz": 0.632, "highest_NQR_line_MHz": 0.178}, "O2": {"Vzz_1e21_V_per_m2": -1.01, "asymmetry": 0.25, "isotope": "17O", "quadrupole_coupling_size_MHz": 0.624, "highest_NQR_line_MHz": 0.185}}}, "structure": {"cell": {"a": 6.01, "c": 8.48}, "sites": [["Cd", "4c", 0.2556, 0.2556, 0.375], ["Al", "4a", 0, 0.2399, 0], ["Cr", "4b", 0.5, 0.2397, 0], ["O", "8d", 0.0293, 0.2398, 0.7734], ["O", "8d", 0.2403, 0.4508, 0.9851]], "relaxed_in": "r²SCAN+U (U = 1 eV on Cr)", "starting_structure": "a calculated one from the Open Quantum Materials Database"}, "ground_state": {"method": "r²SCAN+U", "program": "dft", "energy_above_hull_meV_per_atom": 5, "magnetic_order": "antiferromagnetic"}, "notes_on_the_results": {"notes": ["Among the atoms of Al, Vzz lies along 4 different directions.", "By Löwdin's projections, Al's p orbital along the axis of Vzz holds 0.45 electrons, and the two across it 0.44 each on average. These counts move charge from anions to cations, so they compare only between sites with like neighbours, and to about 0.03 electron. In our tests an imbalance of under 0.2 electron followed the gradient poorly."]}, "run_times": {"this_property": ["r²SCAN+U single point with electric field gradients (56 atoms, 54 k-points, spin-polarised): 66 s on 16 vCPUs (Intel Xeon).", "r²SCAN+U single point (56 atoms, 54 k-points, spin-polarised): 84 s on 16 vCPUs (Intel Xeon).", "Together these used 40 vCPU-minutes."]}}